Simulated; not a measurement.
{"formula": "SiI3", "space_group": "R-3", "property": "Bader charges", "method": {"name": "r²SCAN+rVV10, with Bader's analysis of the density", "program": "our DFT code", "known_error": "In our tests on over 100 crystals, our DFT code's and VASP's mean charges of an element differed by 0.01 e in the median, and by about 0.3 e at most, in perchlorates, where our DFT code's match a calculation with all the electrons."}, "notes": ["A Bader charge is not an oxidation state: in a salt it's usually smaller, and in an alloy it also counts how the atoms share the space.", "Our own script averages the atoms' charges, and gives any maximum of the density on a bond between two like atoms of a non-metal or metalloid to those atoms.", "The values leave out spin–orbit coupling.", "The remaining notes are on the crystal's structure and ground state.", "In a crystal of molecules, the gap in r²SCAN+rVV10 was typically 35 to 45% narrower than by G₀W₀ in our tests.", "With spin–orbit coupling a gap in r²SCAN+rVV10 is usually too narrow, so it needn't be nearer the real one than the gap without."], "structure": {"cell": {"a": 7.158, "c": 22.121}, "sites": [["Si", "6c", 0, 0, 0.0528], ["I", "18f", 0.0057, 0.3286, 0.086]], "relaxed_in": "r²SCAN+rVV10", "starting_structure": "a measured one from the Crystallography Open Database"}, "values": {"mean_charges_e": {"Si": 1.5, "I": -0.5}, "mean_basin_volumes_Å3": {"Si": 12.2, "I": 50.1}}, "ground_state": {"method": "r²SCAN+rVV10", "program": "our DFT code", "energy_above_hull_meV_per_atom": 0, "magnetic_order": "none"}, "run_times": {"this_property": ["Our DFT code, r²SCAN+rVV10 single point with Bader charges (8 atoms, 128 k-points): 29 s on 4 vCPUs (AMD EPYC)."]}}